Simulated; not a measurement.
{"series": "Ions by the loss of X from SiF2BrX, in the gas", "what_changes": "the ligand X", "about": "These values are gathered from the members' own records, and the series may have further members that aren't given here. A pair of members is compared in the methods that have both. The methods disagree on it if two put it in opposite orders, each by more than any stated margin, and it's otherwise too close to tell if one is within that margin. Signs are counted likewise. A percentage is null where the mean size is within the margin. Agreement between methods doesn't show that they're right.", "quantities": [{"quantity": "the threshold at 0 K of dissociative attachment, with the electron on what is lost, in eV", "methods_and_checks": ["A threshold is the least energy that an electron has to bring for the parts at rest, with no barrier or resonance calculated, and a negative one means that the step gives out energy. Single points in PySCF, in a triple-zeta basis with diffuse functions (quadruple zeta for CCSD(T)), on ωB97X-D3(BJ) structures, with a shared spin–orbit shift and, unless the value is vertical, zero-point energy. A member may never have been made. Each ion has the lowest form that any start reached. Other isomers weren't searched for, and may lie lower. Thresholds of attachment aren't checked against measurements."], "members": [{"member": "e⁻ + SiHF2Br → SiF2Br + H⁻ (X = H)", "ωB97M-V": 3.32, "PBE0-D3(BJ)": 3.26, "r²SCAN-D4": 3.17, "B2GP-PLYP-D3(BJ)": 3.46, "CCSD(T)": 3.38}, {"member": "e⁻ + SiF2ClBr → SiF2Br + Cl⁻ (X = Cl)", "ωB97M-V": 1.34, "PBE0-D3(BJ)": 1.22, "r²SCAN-D4": 1.17, "B2GP-PLYP-D3(BJ)": 1.27, "CCSD(T)": 1.35}, {"member": "e⁻ + SiF2BrI → SiF2Br + I⁻ (X = I)", "ωB97M-V": 0.3, "PBE0-D3(BJ)": 0.23, "r²SCAN-D4": 0.14, "B2GP-PLYP-D3(BJ)": 0.3, "CCSD(T)": 0.28}], "agreement": {"margin": 0.05, "all methods": {"on_each_member's_sign": {"agree": 3, "disagree": 0}, "on_each_pair's_order": {"agree": 3, "disagree": 0}}, "PBE0-D3(BJ) against ωB97M-V": {"on_each_member's_sign": {"agree": 3, "disagree": 0}, "on_each_pair's_order": {"agree": 3, "disagree": 0}, "mean_difference": -0.0833, "mean_absolute_difference_as_percent_of_the_mean_size": 5.0, "mean_absolute_difference_in_changes_between_members_as_percent_of_their_mean_size": 2.0}, "r²SCAN-D4 against ωB97M-V": {"on_each_member's_sign": {"agree": 3, "disagree": 0}, "on_each_pair's_order": {"agree": 3, "disagree": 0}, "mean_difference": -0.16, "mean_absolute_difference_as_percent_of_the_mean_size": 9.7, "mean_absolute_difference_in_changes_between_members_as_percent_of_their_mean_size": 0.7}, "B2GP-PLYP-D3(BJ) against ωB97M-V": {"on_each_member's_sign": {"agree": 3, "disagree": 0}, "on_each_pair's_order": {"agree": 3, "disagree": 0}, "mean_difference": 0.0233, "mean_absolute_difference_as_percent_of_the_mean_size": 4.2, "mean_absolute_difference_in_changes_between_members_as_percent_of_their_mean_size": 7.0}, "CCSD(T) against ωB97M-V": {"on_each_member's_sign": {"agree": 3, "disagree": 0}, "on_each_pair's_order": {"agree": 3, "disagree": 0}, "mean_difference": 0.0167, "mean_absolute_difference_as_percent_of_the_mean_size": 1.8, "mean_absolute_difference_in_changes_between_members_as_percent_of_their_mean_size": 2.6}}}, {"quantity": "the threshold at 0 K of dissociative ionisation, in eV", "methods_and_checks": ["A threshold is the least energy that an electron has to bring for the parts at rest, with no barrier or resonance calculated, and a negative one means that the step gives out energy. Single points in PySCF, in a triple-zeta basis with diffuse functions (quadruple zeta for CCSD(T)), on ωB97X-D3(BJ) structures, with a shared spin–orbit shift and, unless the value is vertical, zero-point energy. A member may never have been made. Each ion has the lowest form that any start reached. Other isomers weren't searched for, and may lie lower. The check that follows covers only the members that are marked as within it. On 16 measured thresholds of dissociative ionisation (of halomethanes, three hydrides and three carbonyls), ωB97M-V is off by a mean of 0.25 eV (2.1%), which passes the limit of 3% that was set beforehand, as do its trends."], "members": [{"member": "e⁻ + SiHF2Br → SiF2Br⁺ + H + 2 e⁻ (X = H)", "ωB97M-V": 12.38, "PBE0-D3(BJ)": 12.34, "r²SCAN-D4": 12.37, "B2GP-PLYP-D3(BJ)": 12.34, "CCSD(T)": 12.45}, {"member": "e⁻ + SiF2ClBr → SiF2Br⁺ + Cl + 2 e⁻ (X = Cl)", "ωB97M-V": 13.22, "PBE0-D3(BJ)": 13.24, "r²SCAN-D4": 13.27, "B2GP-PLYP-D3(BJ)": 13.14, "CCSD(T)": 13.23}, {"member": "e⁻ + SiF2BrI → SiF2Br⁺ + I + 2 e⁻ (X = I)", "ωB97M-V": 11.53, "PBE0-D3(BJ)": 11.7, "r²SCAN-D4": 11.67, "B2GP-PLYP-D3(BJ)": 11.58, "CCSD(T)": 11.57}], "agreement": {"margin": 0.05, "all methods": {"on_each_member's_sign": {"agree": 3, "disagree": 0}, "on_each_pair's_order": {"agree": 3, "disagree": 0}}, "PBE0-D3(BJ) against ωB97M-V": {"on_each_member's_sign": {"agree": 3, "disagree": 0}, "on_each_pair's_order": {"agree": 3, "disagree": 0}, "mean_difference": 0.05, "mean_absolute_difference_as_percent_of_the_mean_size": 0.6, "mean_absolute_difference_in_changes_between_members_as_percent_of_their_mean_size": 12.4}, "r²SCAN-D4 against ωB97M-V": {"on_each_member's_sign": {"agree": 3, "disagree": 0}, "on_each_pair's_order": {"agree": 3, "disagree": 0}, "mean_difference": 0.06, "mean_absolute_difference_as_percent_of_the_mean_size": 0.5, "mean_absolute_difference_in_changes_between_members_as_percent_of_their_mean_size": 8.9}, "B2GP-PLYP-D3(BJ) against ωB97M-V": {"on_each_member's_sign": {"agree": 3, "disagree": 0}, "on_each_pair's_order": {"agree": 3, "disagree": 0}, "mean_difference": -0.0233, "mean_absolute_difference_as_percent_of_the_mean_size": 0.5, "mean_absolute_difference_in_changes_between_members_as_percent_of_their_mean_size": 7.7}, "CCSD(T) against ωB97M-V": {"on_each_member's_sign": {"agree": 3, "disagree": 0}, "on_each_pair's_order": {"agree": 3, "disagree": 0}, "mean_difference": 0.04, "mean_absolute_difference_as_percent_of_the_mean_size": 0.3, "mean_absolute_difference_in_changes_between_members_as_percent_of_their_mean_size": 3.6}}}, {"quantity": "the threshold at 0 K of dissociative attachment, with the electron on what remains, in eV", "methods_and_checks": ["A threshold is the least energy that an electron has to bring for the parts at rest, with no barrier or resonance calculated, and a negative one means that the step gives out energy. Single points in PySCF, in a triple-zeta basis with diffuse functions (quadruple zeta for CCSD(T)), on ωB97X-D3(BJ) structures, with a shared spin–orbit shift and, unless the value is vertical, zero-point energy. A member may never have been made. Each ion has the lowest form that any start reached. Other isomers weren't searched for, and may lie lower. Thresholds of attachment aren't checked against measurements."], "members": [{"member": "e⁻ + SiHF2Br → SiF2Br⁻ + H (X = H)", "ωB97M-V": 1.2, "PBE0-D3(BJ)": 1.21, "r²SCAN-D4": 1.32, "B2GP-PLYP-D3(BJ)": 1.29, "CCSD(T)": 1.34}, {"member": "e⁻ + SiF2ClBr → SiF2Br⁻ + Cl (X = Cl)", "ωB97M-V": 2.04, "PBE0-D3(BJ)": 2.1, "r²SCAN-D4": 2.22, "B2GP-PLYP-D3(BJ)": 2.1, "CCSD(T)": 2.12}, {"member": "e⁻ + SiF2BrI → SiF2Br⁻ + I (X = I)", "ωB97M-V": 0.35, "PBE0-D3(BJ)": 0.56, "r²SCAN-D4": 0.62, "B2GP-PLYP-D3(BJ)": 0.53, "CCSD(T)": 0.46}], "agreement": {"margin": 0.05, "all methods": {"on_each_member's_sign": {"agree": 3, "disagree": 0}, "on_each_pair's_order": {"agree": 3, "disagree": 0}}, "PBE0-D3(BJ) against ωB97M-V": {"on_each_member's_sign": {"agree": 3, "disagree": 0}, "on_each_pair's_order": {"agree": 3, "disagree": 0}, "mean_difference": 0.0933, "mean_absolute_difference_as_percent_of_the_mean_size": 7.8, "mean_absolute_difference_in_changes_between_members_as_percent_of_their_mean_size": 11.8}, "r²SCAN-D4 against ωB97M-V": {"on_each_member's_sign": {"agree": 3, "disagree": 0}, "on_each_pair's_order": {"agree": 3, "disagree": 0}, "mean_difference": 0.19, "mean_absolute_difference_as_percent_of_the_mean_size": 15.9, "mean_absolute_difference_in_changes_between_members_as_percent_of_their_mean_size": 8.9}, "B2GP-PLYP-D3(BJ) against ωB97M-V": {"on_each_member's_sign": {"agree": 3, "disagree": 0}, "on_each_pair's_order": {"agree": 3, "disagree": 0}, "mean_difference": 0.11, "mean_absolute_difference_as_percent_of_the_mean_size": 9.2, "mean_absolute_difference_in_changes_between_members_as_percent_of_their_mean_size": 7.1}, "CCSD(T) against ωB97M-V": {"on_each_member's_sign": {"agree": 3, "disagree": 0}, "on_each_pair's_order": {"agree": 3, "disagree": 0}, "mean_difference": 0.11, "mean_absolute_difference_as_percent_of_the_mean_size": 9.2, "mean_absolute_difference_in_changes_between_members_as_percent_of_their_mean_size": 3.6}}}]}